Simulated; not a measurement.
{"title": "The residual resistivity of Ta2N (anti-CdI2 type) with H on sites of N, 3.0 for each 100 of all its sites, which is 9% of its N sites", "composition, at.%": {"Ta": 66.7, "N": 30.3, "H": 3.0}, "the perfect crystal": "Ta2N (anti-CdI2 type), P-3m1 (164)", "series": ["The residual resistivity of Ta2N (anti-CdI2 type) with H on sites of N", "The residual resistivity of Ta2N (anti-CdI2 type) with defects, about 3 for each 100 of all the crystal's sites", "The residual resistivity of nitrides with H on sites of N, about 3 for each 100 of all the crystal's sites"], "method": "The Kubo–Greenwood formula, summed by our own script on the levels and velocities of plane-wave PAW DFT in VASP 6.6.1, in r²SCAN, PBEsol and LDA, all on structures that PBEsol relaxed at 520 eV on 2×2×2 k-points. Each method has one self-consistent run on each cell, on 8 other inequivalent k-points, at 400 eV, with a Gaussian smearing of 0.1 eV and the PBE PAW datasets H, N and Ta. The runs have no spin, and no moments were tried. A periodic cell conducts perfectly by itself, so each one's conductivity, as a mean over directions, was summed with an added scattering rate η of 0.1 to 0.5 eV (a Lorentzian's half width), and fitted to 1/(ρ + aη) + cη. The result is the cells' mean ρ, and the extrapolation is our own. The atoms are at rest, so it leaves out phonons, as well as grain boundaries, surfaces, spin–orbit coupling and localisation beyond the cell.", "structures found by": "Three supercells of different shapes each had 132 Ta and 66 N sites. In each, 6 random N atoms were replaced by H. Each cell was shaken and relaxed on the learned potential PET-MAD, and PBEsol then relaxed its atoms and its cell. The disorder is frozen in, and wasn't annealed. We didn't calculate whether the crystal would hold so much, or would hold it in this form, so a real film may instead have other defects, clusters or a second phase.", "our tests": "We compared about 680 of our results with about 3 defects for each 100 sites, in PBEsol, with the dilute limit by another method and program, which they needn't match exactly. In hosts with ample carriers, about 530 defects with no spin gave a median of 0.99 times that limit, with four fifths between 0.78 and 1.22 times, and all between 0.3 and 2.5. Another 70 weak scatterers, whose limit is under 5 µΩ·cm, gave 0.8 to 2.3 times, and 34 that were run with spin 0.2 to 1.9. In semimetals and other hosts with few carriers, 46 gave 0.1 to 3.3 times. That leaves out the cases that we call unresolved and ten whose guests lay in another place, and no larger amount was compared. The functionals share these errors, so their spread is no bound on them.", "lab check": "This method narrowly passed its lab check on crystals. r²SCAN (or PBEsol, for three with moments) was off by a factor of 1.32 on average, where our limit for passing is 1.35, against the measured residual resistivities of 21 crystals with 2 to 26% of vacancies or solutes. It gave 0.6 to 1.3 times the measured value, but 3.5 times for one nitride whose perfect crystal is unstable. It put in the right order all ten pairs that differ only in amount, and whose measured values differ by over 20%. None had interstitials or exchanged atoms, and none was of NiAl, TiN, Ru, Mo, Rh or Ir.", "results": {"r²SCAN": {"the residual resistivity, in µΩ·cm": 37.6, "the same from each cell alone, µΩ·cm": [40.9, 39.9, 32.1], "the same from η of 0.2 to 0.6 eV, µΩ·cm": 42.7, "the same for the perfect crystal, which should give zero, µΩ·cm": 1.1, "states at the Fermi level, per eV and atom": 0.4, "the perfect crystal's states there": 0.37}, "PBEsol": {"the residual resistivity, in µΩ·cm": 38.6, "the same from each cell alone, µΩ·cm": [40.5, 40.4, 34.9], "the same from η of 0.2 to 0.6 eV, µΩ·cm": 44.2, "the same for the perfect crystal, which should give zero, µΩ·cm": 1.0, "states at the Fermi level, per eV and atom": 0.41, "the perfect crystal's states there": 0.37}, "LDA": {"the residual resistivity, in µΩ·cm": 38.7, "the same from each cell alone, µΩ·cm": [40.3, 40.5, 35.3], "the same from η of 0.2 to 0.6 eV, µΩ·cm": 44.5, "the same for the perfect crystal, which should give zero, µΩ·cm": 1.0, "states at the Fermi level, per eV and atom": 0.41, "the perfect crystal's states there": 0.38}}, "the methods' range, as % of their mean": 3, "the resistivity over the number of defects for each 100 of all the sites, µΩ·cm": {"r²SCAN": 12, "PBEsol": 13, "LDA": 13}, "each element's rough share of the states at the Fermi level within the atoms' spheres, in r²SCAN, %": {"Ta": 96, "N": 4, "H": 0}, "the relaxed cells, in PBEsol": {"density, g/cm³": 15.8, "the perfect crystal's density, g/cm³": 15.8, "swelling over the perfect crystal with as many sites, % by volume (unsure by 0.5 points or more)": -0.5, "the largest principal strain of any cell against the perfect crystal, at equal volumes, % (unsure by up to 2 points)": 0.8, "rms move of the atoms from their sites, Å": 0.02, "shortest and typical distance from an atom of the first element to the nearest of the second, Å": {"H–H": [2.92, 4.65], "H–N": [3.02, 3.04], "H–Ta": [2.11, 2.13], "N–N": [3.03, 3.05], "N–Ta": [2.13, 2.15], "Ta–Ta": [2.93, 2.95]}}, "the first cell": {"vectors, Å": [[6.131, -5.299, 9.679], [9.193, 10.618, 0.011], [-7.656, 7.971, 9.701]], "atoms, Å": [["H", -1.56, 2.59, 4.85], ["H", 7.66, 8.04, 4.85], ["H", 6.2, 10.65, 4.83], ["H", 4.68, 13.22, 4.84], ["H", 12.24, 5.32, 9.68], ["H", 9.12, 10.62, 4.88], ["N", 7.65, 13.29, 19.37], ["N", -1.52, 2.67, 9.71], ["N", -1.51, 2.65, 14.53], ["N", -3.06, 5.32, 9.7], ["N", -3.08, 5.33, 14.53], ["N", -4.61, 7.97, 9.69], ["N", 4.58, -2.65, 9.66], ["N", 3.04, 0.01, 4.84], ["N", 3.07, 0.01, 9.68], ["N", 3.08, -0.02, 14.53], ["N", 1.52, 2.65, 4.85], ["N", 1.54, 2.66, 9.69], ["N", 1.55, 2.64, 14.53], ["N", 0.0, 5.29, 4.85], ["N", 0.01, 5.32, 9.7], ["N", 0.0, 5.32, 14.54], ["N", -1.53, 7.97, 9.7], ["N", -1.55, 7.98, 14.54], ["N", -3.07, 10.63, 9.7], ["N", 7.66, -2.64, 9.67], ["N", 6.12, 0.0, 9.68], ["N", 4.58, 2.68, 4.85], ["N", 4.6, 2.66, 9.69], ["N", 4.6, 2.64, 14.53], ["N", 3.06, 5.32, 4.85], ["N", 3.08, 5.32, 9.7], ["N", 3.07, 5.32, 14.54], ["N", 1.55, 7.96, 4.85], ["N", 1.54, 7.98, 9.7], ["N", 1.54, 7.98, 14.54], ["N", 0.0, 10.64, 9.71], ["N", -1.53, 13.29, 9.7], ["N", 9.19, 0.02, 9.68], ["N", 7.65, 2.68, 4.85], ["N", 7.66, 2.66, 9.69], ["N", 6.13, 5.34, 4.86], ["N", 6.15, 5.32, 9.7], ["N", 6.16, 5.32, 14.54], ["N", 4.61, 7.98, 4.86], ["N", 4.6, 7.97, 9.71], ["N", 4.62, 7.97, 14.54], ["N", 3.09, 10.62, 4.87], ["N", 3.06, 10.62, 9.72], ["N", 3.06, 10.65, 14.55], ["N", 1.53, 13.29, 9.71], ["N", -0.01, 15.95, 9.69], ["N", 10.73, 2.68, 9.68], ["N", 9.17, 5.34, 4.85], ["N", 9.21, 5.32, 9.69], ["N", 7.68, 7.97, 9.72], ["N", 7.7, 7.96, 14.55], ["N", 6.14, 10.62, 9.74], ["N", 6.15, 10.62, 14.54], ["N", 4.6, 13.29, 9.72], ["N", 4.58, 13.31, 14.54], ["N", 3.06, 15.94, 9.7], ["N", 10.69, 8.0, 4.84], ["N", 10.74, 7.96, 9.69], ["N", 9.22, 10.61, 9.72], ["N", 9.22, 10.6, 14.55], ["Ta", -0.02, 1.76, 1.2], ["Ta", 1.51, 0.92, 3.6], ["Ta", -1.53, 4.39, 6.09], ["Ta", 0.01, 3.55, 8.47], ["Ta", -1.52, 4.44, 10.94], ["Ta", 0.01, 3.55, 13.31], ["Ta", -1.54, 4.43, 15.77], ["Ta", 0.01, 3.57, 18.13], ["Ta", -3.07, 7.09, 10.93], ["Ta", -1.54, 6.21, 13.31], ["Ta", 4.58, -0.88, 6.07], ["Ta", 6.13, -1.75, 8.43], ["Ta", -4.61, 9.74, 10.94], ["Ta", 4.59, 0.91, 3.61], ["Ta", 4.6, -0.89, 10.91], ["Ta", 0.0, 3.52, 3.61], ["Ta", 3.04, 1.76, 6.08], ["Ta", 4.6, 0.9, 8.44], ["Ta", 3.08, 1.77, 10.93], ["Ta", 4.61, 0.86, 13.3], ["Ta", 3.08, 1.76, 15.78], ["Ta", -1.52, 6.2, 8.46], ["Ta", 1.51, 4.4, 6.09], ["Ta", 3.07, 3.56, 8.46], ["Ta", 1.54, 4.43, 10.94], ["Ta", 3.08, 3.54, 13.3], ["Ta", 1.54, 4.43, 15.77], ["Ta", -3.06, 8.87, 8.46], ["Ta", 0.0, 7.06, 6.09], ["Ta", 1.54, 6.21, 8.47], ["Ta", 0.0, 7.09, 10.94], ["Ta", 1.54, 6.21, 13.31], ["Ta", 0.0, 7.08, 15.77], ["Ta", 1.54, 6.22, 18.14], ["Ta", -1.54, 9.74, 10.94], ["Ta", 0.0, 8.87, 13.32], ["Ta", 6.12, 1.78, 6.07], ["Ta", 7.66, 0.91, 8.44], ["Ta", 4.59, 4.42, 1.23], ["Ta", 6.12, 3.56, 3.61], ["Ta", 7.65, -0.88, 10.92], ["Ta", 3.06, 3.56, 3.61], ["Ta", 6.13, 1.77, 10.92], ["Ta", 1.54, 6.2, 3.62], ["Ta", 4.59, 4.43, 6.09], ["Ta", 6.13, 3.56, 8.45], ["Ta", 4.61, 4.42, 10.94], ["Ta", 6.14, 3.55, 13.31], ["Ta", 4.6, 4.42, 15.77], ["Ta", 0.01, 8.86, 8.47], ["Ta", 3.06, 7.07, 6.1], ["Ta", 4.61, 6.21, 8.46], ["Ta", 3.07, 7.08, 10.94], ["Ta", 4.61, 6.2, 13.31], ["Ta", 3.07, 7.09, 15.77], ["Ta", -1.52, 11.52, 8.46], ["Ta", 1.54, 9.71, 6.1], ["Ta", 3.08, 8.87, 8.46], ["Ta", 1.53, 9.74, 10.95], ["Ta", 3.07, 8.87, 13.32], ["Ta", 1.53, 9.75, 15.77], ["Ta", 3.07, 8.88, 18.14], ["Ta", -0.01, 12.41, 10.94], ["Ta", 1.53, 11.53, 13.31], ["Ta", 6.12, 7.1, 1.23], ["Ta", 7.65, 6.24, 3.62], ["Ta", 9.19, 1.78, 10.92], ["Ta", 4.61, 6.22, 3.61], ["Ta", 7.65, 4.46, 6.08], ["Ta", 9.2, 3.56, 8.45], ["Ta", 7.67, 4.42, 10.93], ["Ta", 3.09, 8.86, 3.62], ["Ta", 6.13, 7.11, 6.1], ["Ta", 7.67, 6.21, 8.47], ["Ta", 6.14, 7.08, 10.94], ["Ta", 7.7, 6.21, 13.3], ["Ta", 6.14, 7.08, 15.78], ["Ta", 1.55, 11.52, 8.47], ["Ta", 4.6, 9.73, 6.12], ["Ta", 6.14, 8.86, 8.5], ["Ta", 4.6, 9.73, 10.95], ["Ta", 6.15, 8.86, 13.31], ["Ta", 4.61, 9.75, 15.77], ["Ta", 0.0, 14.17, 8.46], ["Ta", 3.1, 12.36, 6.11], ["Ta", 4.61, 11.51, 8.51], ["Ta", 3.06, 12.4, 10.95], ["Ta", 4.6, 11.53, 13.32], ["Ta", 3.06, 12.41, 15.76], ["Ta", 12.25, 3.56, 8.42], ["Ta", 1.53, 15.06, 10.93], ["Ta", 3.03, 14.2, 13.31], ["Ta", 7.65, 9.74, 1.19], ["Ta", 9.16, 8.88, 3.58], ["Ta", 10.74, 4.43, 10.91], ["Ta", 6.14, 8.88, 3.62], ["Ta", 9.17, 7.13, 6.09], ["Ta", 10.73, 6.2, 8.43], ["Ta", 9.22, 7.07, 10.93], ["Ta", 4.64, 11.49, 3.63], ["Ta", 7.65, 9.77, 6.15], ["Ta", 9.2, 8.86, 8.49], ["Ta", 7.68, 9.73, 10.96], ["Ta", 9.24, 8.83, 13.32], ["Ta", 7.7, 9.72, 15.78], ["Ta", 3.07, 14.17, 8.48], ["Ta", 6.15, 12.37, 6.16], ["Ta", 7.67, 11.51, 8.53], ["Ta", 6.14, 12.39, 10.95], ["Ta", 7.68, 11.5, 13.32], ["Ta", 6.14, 12.39, 15.75], ["Ta", 7.65, 11.53, 18.14], ["Ta", 4.63, 15.01, 6.11], ["Ta", -3.05, 3.55, 8.49], ["Ta", 4.6, 15.06, 10.95], ["Ta", 6.13, 14.18, 13.32], ["Ta", 12.24, 7.1, 6.07], ["Ta", 13.78, 6.2, 8.43], ["Ta", -6.14, 7.09, 10.92], ["Ta", -4.63, 6.24, 13.3], ["Ta", 12.26, 7.07, 10.89], ["Ta", 7.66, 11.5, 3.57], ["Ta", 1.49, -0.87, 6.07], ["Ta", 3.06, -1.76, 8.43], ["Ta", 10.75, 9.73, 10.94], ["Ta", 3.09, -1.81, 13.28], ["Ta", -0.03, 1.76, 6.1], ["Ta", 1.54, 0.9, 8.46], ["Ta", 0.02, 1.77, 10.94], ["Ta", 1.55, 0.86, 13.3], ["Ta", 0.02, 1.77, 15.77], ["Ta", -4.59, 6.2, 8.45]]}, "run_times": ["relaxations with the learned potential PET-MAD, and not DFT, 4 runs (198 atoms): 35 to 92 s each on 4 vCPUs (AMD EPYC, Intel Xeon).", "PBEsol relaxation, in VASP, 5 runs (198 atoms): 1,334 to 4,604 s each on 32 vCPUs (AMD EPYC, Intel Xeon).", "r²SCAN single point with optical matrix elements, in VASP, 6 runs (198 atoms): 1,182 to 2,343 s each on 32 vCPUs (AMD EPYC, Intel Xeon).", "PBEsol single point with optical matrix elements, in VASP, 6 runs (198 atoms): 949 to 1,441 s each on 32 vCPUs (AMD EPYC, Intel Xeon).", "LDA single point with optical matrix elements, in VASP, 6 runs (198 atoms): 868 to 3,525 s each on 32 vCPUs (AMD EPYC)."]}